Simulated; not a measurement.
{"formula": "C10H16O5", "space_group": "P1", "property": "effective masses", "method": {"name": "r²SCAN+rVV10 without spin–orbit coupling or phonons, as the bare bands' conductivity masses, averaged over each edge's carriers at 300 K", "program": "The DFT code and BoltzTraP2 26.3.1"}, "notes": ["A carrier's mass is the harmonic mean over directions.", "The distance to the next band is the least at one k-point, among the states within 0.1 eV of the edge.", "Coordinates of k are in the reciprocal axes of the conventional cell.", "The remaining notes are on the crystal's structure and ground state.", "In a crystal of molecules, the gap in r²SCAN+rVV10 was typically 35 to 45% narrower than by G₀W₀ in our tests."], "caution": "Some of these results are doubtful; see the notes after them.", "values": {"electron_mass_mₑ": 1.2, "electron_masses_by_direction_mₑ": {"at 16° from [11−1]": 0.84, "at 6° from [011]": 1.1, "at 21° from [1−10]": 3.6}, "electron_density_of_states_mass_mₑ": 1.5, "effective_density_of_conduction_states_at_300_K_per_cm3": 4.6e+19, "conduction_bottom_at": "Γ", "distance_to_the_next_conduction_band_eV": 1.08, "hole_mass_mₑ": 7.7, "hole_masses_by_direction_mₑ": {"at 22° from a": 4.4, "at 11° from [10−1]": 9.4, "at 12° from the normal to the ac plane": 17}, "hole_density_of_states_mass_mₑ": 9.2, "effective_density_of_valence_states_at_300_K_per_cm3": 7e+20, "valence_top_at": "zone-boundary point k = (0, 0.5, 0.5)", "distance_to_the_next_valence_band_eV": 0.12}, "structure": {"cell": {"a": 5.884, "b": 6.654, "c": 7.183, "alpha": 73.98, "beta": 73.5, "gamma": 70.57}, "sites": [["C", "1a", 0, 0, 0], ["C", "1a", 0.0224, 0.9419, 0.8034], ["C", "1a", 0.1078, 0.5366, 0.6857], ["C", "1a", 0.2888, 0.6726, 0.6155], ["C", "1a", 0.4064, 0.3347, 0.1703], ["C", "1a", 0.658, 0.1897, 0.1978], ["C", "1a", 0.7506, 0.2386, 0.3525], ["C", "1a", 0.8146, 0.8332, 0.8539], ["C", "1a", 0.844, 0.6812, 0.7217], ["C", "1a", 0.876, 0.8338, 0.1548], ["H", "1a", -0.0035, 0.0873, 0.6856], ["H", "1a", 0.1367, 0.441, 0.5752], ["H", "1a", 0.1443, 0.4235, 0.8231], ["H", "1a", 0.1778, 0.9943, 0.0242], ["H", "1a", 0.2705, 0.3129, 0.3082], ["H", "1a", 0.353, 0.2938, 0.055], ["H", "1a", 0.3939, 0.8649, 0.3696], ["H", "1a", 0.4092, 0.5045, 0.1279], ["H", "1a", 0.4797, 0.571, 0.6043], ["H", "1a", 0.6227, 0.2178, 0.4957], ["H", "1a", 0.6372, 0.9592, 0.8567], ["H", "1a", 0.7149, 0.5832, 0.7919], ["H", "1a", 0.7633, 0.4056, 0.3083], ["H", "1a", 0.7936, 0.7796, 0.5826], ["H", "1a", 0.9312, 0.1261, 0.3672], ["H", "1a", 0.9812, 0.7256, 0.2643], ["O", "1a", 0.2607, 0.796, 0.7589], ["O", "1a", 0.2522, 0.8065, 0.432], ["O", "1a", 0.6518, 0.9662, 0.2516], ["O", "1a", 0.8247, 0.205, 0.0109], ["O", "1a", 0.8257, 0.7094, 0.0526]], "relaxed_in": "r²SCAN+rVV10", "starting_structure": "a measured one from the Crystallography Open Database"}, "ground_state": {"method": "r²SCAN+rVV10", "program": "dft", "energy_above_hull_meV_per_atom": 186, "magnetic_order": "none"}, "notes_on_the_results": {"notes": ["The remaining notes are on the crystal's structure and ground state.", "Its volume ends 7% smaller than in the measured structure from which it began. The calculation leaves out thermal and zero-point expansion."], "on_the_method": {"known_error": "We have no test on crystals of molecules or on bands as narrow as its holes', whose masses depend strongly on the functional, and whose real carriers often hop as small polarons."}}, "run_times": {"this_property": ["r²SCAN+rVV10 single point with band energies, 6 runs (31 atoms, 48 k-points): from 4 s (bands at 1 k-point) to 28 s (bands at 320 k-points) on 16 vCPUs, summing to 87 s.", "BoltzTraP2, band interpolation and Boltzmann transport (31 atoms, 3 bands, 634 irreducible k-points): 8 s on 4 vCPUs (Intel Xeon).", "Together these used 24 vCPU-minutes."]}}